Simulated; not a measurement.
{"formula": "Ni2(SO4)3", "space_group": "R-3", "property": "magnetic ground state among collinear orders", "method": {"name": "r²SCAN+U (U = 2.4 eV on Ni)", "program": "dft", "known_error": "On oxides and halides with a U in our tests, it told rightly whether a magnet has a net moment or is an antiferromagnet in 158 of 184, missed measured ordered moments by 0.3 μB on average, and gave an order to 10 of 11 that really have none. Its competing phases and elements may have used one too. Put on one zero, their energies agreed within 0.13 meV per atom in nine of ten, but about one magnetic run in fifty ended in another state."}, "notes": ["The moments are spins alone, and a site's is that within a sphere whose radius is about 0.4 of its atom's shortest bond.", "A label such as Ni1 counts that element's sites, in the structure's order.", "In our tests on oxides of divalent Mn or Ni, the gap in r²SCAN with a U was mostly too narrow, by up to 1.8 eV."], "caution": "Some of these results are doubtful; see the notes after them.", "values": {"magnetic_order": "antiferromagnetic", "kind_of_order_is_decided_in_this_method": true, "net_moment_μB_per_formula_unit": 0.0, "site_moments_μB": {"Ni1": [1.78, -1.78], "Ni2": [1.28, -1.28], "O1": [0.04, -0.04], "O2": [0.12, -0.12], "O3": [0.13, -0.13]}, "list_of_orders": [{"order": "the ground state's order (spins opposed in none of the Ni1–Ni2 pairs at 4.49 Å, all of the Ni2–Ni2 pairs at 4.68 Å and all of the Ni1–Ni1 pairs at 4.78 Å)", "energy_meV_per_magnetic_atom": -18.7}, {"order": "spins opposed in all of the Ni1–Ni2 pairs at 4.49 Å, none of the Ni2–Ni2 pairs at 4.68 Å and none of the Ni1–Ni1 pairs at 4.78 Å", "energy_meV_per_magnetic_atom": -17.4}, {"order": "spins opposed in all of the Ni1–Ni2 pairs at 4.49 Å, all of the Ni2–Ni2 pairs at 4.68 Å and none of the Ni1–Ni1 pairs at 4.78 Å", "energy_meV_per_magnetic_atom": -13.5}, {"order": "parallel spins", "energy_meV_per_magnetic_atom": 0}]}, "structure": {"cell": {"a": 8.071, "c": 22.181}, "sites": [["Ni", "6c", 0, 0, 0.1417], ["Ni", "6c", 0, 0, 0.3451], ["S", "18f", 0.0079, 0.2955, 0.2509], ["O", "18f", 0.0178, 0.2166, 0.193], ["O", "18f", 0.0457, 0.8293, 0.0849], ["O", "18f", 0.0884, 0.8588, 0.7022], ["O", "18f", 0.0987, 0.8708, 0.3981]], "relaxed_in": "r²SCAN+U (U = 2.4 eV on Ni)", "starting_structure": "a calculated one from the Materials Project"}, "ground_state": {"method": "r²SCAN+U", "program": "dft", "energy_above_hull_meV_per_atom": 79}, "notes_on_the_results": {"notes": ["By their coarse meshes of k-points, the list's energies can be several meV off.", "Learned potentials relaxed some other structures of this formula and put them higher, and DFT didn't calculate them, so one may still be lower.", "Spins are parallel out to 4.51 Å, and opposed in all of the Ni2–Ni2 pairs at 4.69 Å and in all of the Ni1–Ni1 pairs at 4.79 Å. The spins form (101) layers 1.4 to 2.1 Å apart, two up and two down.", "This is the lowest state found from 19 collinear starts. The list's distances and energies, per Ni, are from rougher runs with fewer k-points, on the structure relaxed from parallel spins. With the two compared states relaxed and with the full k-points, this state lies 20 meV per Ni below parallel spins. The list leaves out further states, from −11.7 up.", "The electrons with a U may settle in several states, and this is the lowest that a search found in this cell. A run that starts from free atoms' orbitals, with high parallel spins, ends instead in a metal. That lies 21 meV per atom above the lowest state that a search of the orbitals finds, with both on a starting guess that a learned potential had relaxed and DFT hadn't."]}}